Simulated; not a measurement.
{"formula": "Ti2Cu3", "space_group": "I4/mmm", "property": "surface energy and work function", "of": {"face": "(1 0 1)", "termination": "half a plane of Cu, with Cu at 0.62 Å and Ti at 1.20 Å beneath it as cut"}, "method": {"name": "r²SCAN on a slab", "program": "dft", "known_error": "In our r²SCAN tests on four faces of Fe and Ni, work functions were 0.25 to 1.0 eV too low, and Fe's mean surface energy matched measurement; other magnets' are untested."}, "notes": ["The slab was started in the crystal's magnetic order, and no other was tried at the face.", "The surface stress is rough: in our test on one face of a metal, it went from 0.8 to 1.9 N/m with the mesh and the thickness.", "The moments are sizes, for each element's outermost atoms, however deep those lie. Each is within a sphere whose radius is about 0.4 of its atom's shortest bond, so a change in that bond at the face changes the value by that alone.", "The cut leaves half of one plane on each side, and a face that ends in a whole plane can have very different values.", "The cut breaks 35.5 Ti–Cu (2.62 to 2.65 Å), 17.8 Cu–Cu (2.52 to 3.10 Å) and 8.9 Ti–Ti (3.10 Å) bonds per nm², for the two new faces together.", "The slab is bare and stoichiometric. A learned potential (PET-OMat) chose its cut and starting positions, from which r²SCAN relaxed it. A reconstruction may have been missed, and no other thickness was tried.", "The remaining notes are on the crystal's structure and ground state.", "A real form can lie above another if it is made at high pressure or temperature. DFT can also misrank two forms, as r²SCAN puts rutile above anatase, and hcp Co above bcc.", "r²SCAN can give a metal moments that are too large, or that the real one lacks, and can choose the wrong order."], "caution": "The crystal's structure or ground state is in some doubt; see the notes after the results.", "structure": {"cell": {"a": 3.099, "c": 14.207}, "sites": [["Ti", "4e", 0, 0, 0.3952], ["Cu", "2a", 0, 0, 0], ["Cu", "4e", 0, 0, 0.2062]], "relaxed_in": "r²SCAN", "starting_structure": "a calculated one from the Materials Project", "slab": {"atoms": 40, "thickness_A": 12.1, "surface_cell": {"a": 3.1, "b": 14.54, "gamma": 90.0}}}, "values": {"surface_energy_J_per_m2": 2.17, "work_function_eV": 4.27, "tensile_surface_stress_averaged_over_directions_N_per_m": 1.7, "outer_atoms_move_out_from_slab_middle_A": {"Cu": -0.03}, "moment_within_spheres_of_topmost_atoms_μB": {"Ti": 1.06}, "their_moment_within_spheres_in_the_crystal_μB": {"Ti": 0.48}}, "ground_state": {"method": "r²SCAN", "program": "dft", "energy_above_hull_meV_per_atom": 40, "magnetic_order": "antiferromagnetic", "kind_of_order_is_decided_in_this_method": false}, "notes_on_the_results": {"notes": ["Another cut of this face gives 2.19 J/m², as the mean of its two sides.", "Another cut of this face gives 2.18 J/m², as the mean of its two sides.", "The remaining notes are on the crystal's structure and ground state.", "Another structure of this formula, a measured one (COD 1525232) in space group P4/nmm, lies 38 meV per atom below the crystal.", "The magnetic order is undecided, since the lowest states are too close to rank with confidence."]}, "run_times": {"this_property": ["The learned potential PET-OMat, first guess at the structure, which DFT may not use (10 atoms): 8 s on 4 vCPUs (Intel Xeon).", "The learned potential PET-OMat, screening and relaxations of candidate slabs, 4 runs (at most 96 atoms): from 37 s (1 face) to 4.1 min (14 faces) on 16 vCPUs (AMD EPYC), summing to 7.6 min.", "r²SCAN relaxation in a fixed cell, 6 runs (spin-polarised, cell with vacuum): from 17 s (10 atoms, 144 k-points, 4 steps) to 5.8 min (40 atoms, 36 k-points, 6 steps) on 16 vCPUs (AMD EPYC), summing to 19 min.", "r²SCAN single point, 9 runs (spin-polarised): from 18 s (10 atoms, 324 k-points, cell with vacuum) to 4.2 min (40 atoms, 72 k-points, cell with vacuum) on 16 vCPUs (AMD EPYC), summing to 22 min.", "Together these used 13 vCPU-hours.", "These runs were for 6 cuts of its faces together."]}}